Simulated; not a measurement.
{"formula": "C13H10N2O2", "space_group": "P-1", "property": "effective masses", "method": {"name": "r²SCAN+rVV10 without spin–orbit coupling or phonons, as the bare bands' conductivity masses, averaged over each edge's carriers at 300 K", "program": "The DFT code and BoltzTraP2 26.3.1"}, "notes": ["A carrier's mass is the harmonic mean over directions.", "The distance to the next band is the least at one k-point, among the states within 0.1 eV of the edge.", "Values are capped at 50 mₑ. A heavier mass is only rough, and the interpolation's noise can make it far too light.", "Coordinates of k are in the reciprocal axes of the conventional cell.", "The remaining notes are on the crystal's structure and ground state.", "In a crystal of molecules, the gap in r²SCAN+rVV10 was typically 35 to 45% narrower than by G₀W₀ in our tests."], "caution": "Some of these results are doubtful; see the notes after them.", "values": {"electron_mass_mₑ": 12, "electron_masses_by_direction_mₑ": {"at 4° from a": 5.5, "at 19° from [1−1−1]": 22, "at 13° from [01−1]": 36}, "electron_density_of_states_mass_mₑ": 11, "effective_density_of_conduction_states_at_300_K_per_cm3": 9.6e+20, "conduction_bottom_at": "zone-boundary point k = (0.5, 0.5, 0)", "distance_to_the_next_conduction_band_eV": 0.0, "hole_mass_mₑ": 3.4, "hole_masses_by_direction_mₑ": {"at 2° from b": 1.2, "along c": 20, "normal to the bc plane": "over 50"}, "hole_density_of_states_mass_mₑ": 7.4, "effective_density_of_valence_states_at_300_K_per_cm3": 5e+20, "valence_top_at": "Γ", "distance_to_the_next_valence_band_eV": 0.0}, "structure": {"cell": {"a": 7.314, "b": 7.349, "c": 11.29, "alpha": 87.39, "beta": 77.66, "gamma": 62.1}, "sites": [["C", "2i", 0.0444, 0.2927, 0.1286], ["C", "2i", 0.0758, 0.2168, 0.7944], ["C", "2i", 0.0824, 0.2857, 0.6772], ["C", "2i", 0.0791, 0.7998, 0.6744], ["C", "2i", 0.1018, 0.6294, 0.3685], ["C", "2i", 0.1222, 0.1247, 0.3495], ["C", "2i", 0.1156, 0.7653, 0.1397], ["C", "2i", 0.1172, 0.7167, 0.7854], ["C", "2i", 0.2458, 0.2183, 0.1526], ["C", "2i", 0.2752, 0.2685, 0.6037], ["C", "2i", 0.2839, 0.1341, 0.2636], ["C", "2i", 0.2852, 0.617, 0.295], ["C", "2i", 0.4223, 0.2268, 0.0631], ["H", "2i", 0.0143, 0.3587, 0.0428], ["H", "2i", 0.1032, 0.5759, 0.4591], ["H", "2i", 0.1307, 0.8192, 0.0489], ["H", "2i", 0.1549, 0.0564, 0.4347], ["H", "2i", 0.2066, 0.8055, 0.6072], ["H", "2i", 0.2148, 0.1481, 0.8333], ["H", "2i", 0.2711, 0.664, 0.8066], ["H", "2i", 0.4303, 0.5537, 0.3281], ["H", "2i", 0.4401, 0.0787, 0.2819], ["H", "2i", 0.5004, 0.3179, 0.9069], ["O", "2i", 0.3691, 0.3191, 0.9633], ["O", "2i", 0.3983, 0.8457, 0.9188], ["N", "2i", 0.2924, 0.6834, 0.1828], ["N", "2i", 0.4303, 0.2545, 0.5424]], "relaxed_in": "r²SCAN+rVV10", "starting_structure": "a measured one from the Crystallography Open Database"}, "ground_state": {"method": "r²SCAN+rVV10", "program": "dft", "energy_above_hull_meV_per_atom": 234, "magnetic_order": "none"}, "notes_on_the_results": {"notes": ["Holes, whose edge lies at Γ: 1.20 mₑ at 2° from b, 20.3 along c and 350 normal to the bc plane, with a harmonic mean of 3.40. Their density-of-states mass, with all bands and valleys, is 7.40 mₑ. At the edge's own wavevector, the next band lies 0.06 eV lower. Among the states within 0.1 eV of the edge, that vertical distance falls to zero.", "HSE06 puts the valence top at zone-boundary point k = (0.5, 0, 0), so the holes' masses may differ from these.", "The remaining notes are on the crystal's structure and ground state.", "Its volume ends 10% smaller than in the measured structure from which it began. The calculation leaves out thermal and zero-point expansion."], "on_the_method": {"known_error": "We have no test on crystals of molecules or on bands as narrow as its electrons' and holes', whose masses depend strongly on the functional, and whose real carriers often hop as small polarons."}}, "run_times": {"this_property": ["r²SCAN+rVV10 single point with band energies, 6 runs (54 atoms, 18 k-points): from 7 s (bands at 1 k-point) to 41 s (bands at 320 k-points) on 16 vCPUs (AMD EPYC), summing to 2.9 min.", "BoltzTraP2, band interpolation and Boltzmann transport (54 atoms, 8 bands, 585 irreducible k-points): 7 s on 4 vCPUs (AMD EPYC).", "Together these used 46 vCPU-minutes."]}}